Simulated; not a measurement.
{"about": "The threshold displacement energy is the least kinetic energy that one atom of a crystal has to be given for a defect to be left behind. It decides which ions and electrons damage the crystal in plasma etching, ion implantation and electron microscopy, and it depends strongly on the direction of the kick.", "case": "In, bonded to 4 P, in InP (zinc blende structure), kicked in one direction (random direction 6, along [1 1 0.17], 28° from pointing at a bonded neighbour)", "series": ["Displacing In, bonded to 4 P, in InP (zinc blende structure), as the kick's direction (indexed in cubic axes) changes", "Displacing an atom A, bonded to 4 X, in crystals AX of the zinc blende structure, with the kick's direction fixed (random direction 6, along [1 1 0.17], 28° from pointing at a bonded neighbour), as the crystal changes"], "method": "Born–Oppenheimer molecular dynamics in r²SCAN, in VASP (plane waves to 300 eV, the PAW files In_d_GW, P, one mean-value k-point, no spin, and Gaussian smearing of 0.1 eV), in a cell of 144 atoms at the lattice constants of r²SCAN. One atom of the relaxed crystal is given the kick, and our own velocity Verlet integrator moves the atoms on VASP's forces. Friction on the half of the atoms that lie farthest from the kick stands in for the rest of the crystal. A trajectory ends once every atom is back on a site of its own element, though not necessarily its first one, or once the damage has stopped changing. What is left is then relaxed, and counts as damage if an atom is still out of place and the cell lies over 0.5 eV above the perfect one. The kick is raised in strides of 20%, or more while no atom gets far, and the first stride that leaves damage is halved. Where an atom first went over 1.8 bonds and came back, at under two thirds of the threshold, the kicks 9.5% on either side are tried too.", "limits": "The nuclei are classical and start at rest, with no thermal or zero-point motion, which would blur the threshold. The electrons stay in their lowest state without spin, so excited states and doping play no part. The cell as a whole is neutral, though a vacancy and an interstitial in it can take opposite charges. Damage counts as lasting if it's still there at the end, however small the barrier to its healing, so much of it may not survive at room temperature. A stronger kick doesn't always leave more damage, and a narrow window of damage can be missed between the kicks that were tried, or below them.", "tests_of_the_method": "The cell's size, the friction and the rules for ending a trajectory were tested without DFT, on 180 thresholds in eight classical models of Si, diamond, SiC, GaN, CdTe, quartz and MgO, against longer runs in cells of about 4,000 atoms with no friction, and with the damage relaxed in both. Of the thresholds for any damage, 60% were the same and 86% within 20%, but 8% differed by over a factor of 1.5, and those for a vacancy and an interstitial did about as well. In the same models a search in steps of 9.5% found a lower window of damage in a tenth of the cases, a median 30% lower. The PAW files' errors at short range are from two free atoms' energy in r²SCAN, in VASP at 400 eV, less that with all electrons, in PySCF. Of 24 relaxed vacancy–interstitial pairs that were drawn at random (in Al2O3, AlN, GaAs, Ge, MgO, Si3N4, SiC, SiGe, SiO2), and run for 0.5 ps at about 250 K, 24 lasted. ", "lab_check": "In tetrahedral semiconductors this method passed its check against measurements. It sets r²SCAN's least threshold for a vacancy and an interstitial, over 10 to 16 directions, against one study's least threshold for each atom, as measured by irradiation with electrons: Si in Si, 10.4 against 12.9 eV (−19%, Loferski and Rappaport, Phys. Rev. 111, 432 (1958)); Ge in Ge, 9.52 against 14.5 eV (−34%, Loferski and Rappaport, Phys. Rev. 111, 432 (1958)); C in diamond, 31.1 against 35 eV (−11%, Phys. Rev. B 14, 3690 (1976)); C in SiC (3C), 18 against 21 eV (−14%, Limoge, C. R. Physique 9, 370 (2008)); As in GaAs, 10.4 against 10 eV (+4%, Barry et al., IEEE Trans. Nucl. Sci. 37, 1726 (1990)); P in InP, 10.4 against 8 eV (+30%, Massarani and Bourgoin, Phys. Rev. B 34, 2470 (1986)); Ga in GaN, 23.7 against 19 eV (+25%, IEEE Trans. Nucl. Sci. (2002)). The median error is 19%, against a pass mark of 25%. Of the 13 pairs whose measured values differ by a factor of 1.5 or more, 11 are in the right order, against a mark of 80%, and the error in their log ratios is 32% of those ratios' size, against a mark of 50%. Our rule for an empty site was changed after InP's first results had been seen. That is 7 of the 14 atoms that were planned, and the rest were left out for their cost and their little use in chips. Indium in InP wasn't among them, as its two measurements disagree (3 to 4 eV, and 6.7), but our 10.4 eV is at least 55% over both, and with 6.7 the pairs' order would just miss its mark. Our damage may be among any element and has to last only a picosecond or less, whereas a measurement is put down to one element, and sees only defects that last far longer.", "crystal_in_r²SCAN": {"name": "InP (zinc blende structure)", "axes_in_which_directions_are_indexed_Å": {"a": [5.902, 0.0, 0.0], "b": [0.0, 5.902, 0.0], "c": [0.0, 0.0, 5.902]}, "volume_per_atom_Å³": 25.7, "masses_Da": {"In": 114.82, "P": 30.97}, "shortest_distance_between_the_supercell's_images_Å": 17.2, "the_struck_atom's_bonds_Å": {"P": [2.56, 2.56, 2.56, 2.56]}, "the_struck_atom's_Bader_charge": 0.93, "mean_Bader_charges": {"In": 0.93, "P": -0.93}}, "direction": {"name": "random direction 6, along [1 1 0.17], 28° from pointing at a bonded neighbour", "unit_vector": [0.7, 0.704, 0.12], "atoms_near_its_line": [{"element": "P", "ahead_Å": 2.25, "aside_Å": 1.21}, {"element": "In", "ahead_Å": 4.14, "aside_Å": 0.5}]}, "threshold_displacement_energy_in_r²SCAN": {"for_any_lasting_damage": {"eV": 26.0, "between_eV": [24.8, 27.1]}, "for_a_vacancy_and_an_interstitial": {"eV": 26.0, "between_eV": [24.8, 27.1]}, "about": "Each is the middle of the two kicks that it lies between. The second needs an empty site: one that is left over when as many sites as possible are each given an atom of their own, within 0.8 of their shortest bond, or 0.65 for an atom of another element that has a nearer site. The second is usually sought up to three times the first, or 153 eV. The first also counts switched bonds and swapped atoms, if they cost over 0.5 eV. Either counts damage among any of the crystal's elements, and not only the struck one."}, "kicks_tried_in_r²SCAN": [{"kick_eV": 6.91, "outcome": "no damage: the crystal healed", "farthest_move_of_the_struck_atom_Å": 2.01, "most_kinetic_energy_of_another_atom_eV": 1.9, "fs": 284, "steps": 62, "drift_in_energy_as_percent_of_the_kick": 3.1}, {"kick_eV": 8.29, "outcome": "no damage: the crystal healed", "farthest_move_of_the_struck_atom_Å": 2.14, "most_kinetic_energy_of_another_atom_eV": 2.2, "fs": 327, "steps": 74, "drift_in_energy_as_percent_of_the_kick": 2.8}, {"kick_eV": 9.95, "outcome": "no damage: the crystal healed", "farthest_move_of_the_struck_atom_Å": 2.25, "most_kinetic_energy_of_another_atom_eV": 2.7, "fs": 365, "steps": 87, "drift_in_energy_as_percent_of_the_kick": 3.0}, {"kick_eV": 11.9, "outcome": "no damage: the crystal healed", "farthest_move_of_the_struck_atom_Å": 2.34, "most_kinetic_energy_of_another_atom_eV": 3.3, "fs": 566, "steps": 151, "drift_in_energy_as_percent_of_the_kick": 1.3}, {"kick_eV": 14.3, "outcome": "no damage: the crystal healed", "farthest_move_of_the_struck_atom_Å": 2.42, "most_kinetic_energy_of_another_atom_eV": 3.9, "fs": 415, "steps": 106, "drift_in_energy_as_percent_of_the_kick": 1.4}, {"kick_eV": 17.2, "outcome": "no damage: the crystal healed as it was relaxed", "farthest_move_of_the_struck_atom_Å": 2.5, "most_kinetic_energy_of_another_atom_eV": 4.7, "fs": 1136, "steps": 236, "drift_in_energy_as_percent_of_the_kick": 1.5}, {"kick_eV": 20.6, "outcome": "no damage: the crystal healed", "farthest_move_of_the_struck_atom_Å": 2.58, "most_kinetic_energy_of_another_atom_eV": 5.6, "fs": 986, "steps": 214, "drift_in_energy_as_percent_of_the_kick": -0.3}, {"kick_eV": 24.8, "outcome": "no damage: the crystal healed", "farthest_move_of_the_struck_atom_Å": 2.65, "most_kinetic_energy_of_another_atom_eV": 7.5, "fs": 538, "steps": 147, "drift_in_energy_as_percent_of_the_kick": 0.3}, {"kick_eV": 27.1, "outcome": "damage (empty sites: 1 P; atoms between sites or sharing one: 1 In and 1 P)", "farthest_move_of_the_struck_atom_Å": 2.69, "most_kinetic_energy_of_another_atom_eV": 8.8, "stored_energy_eV": 5.61, "fs": 1691, "steps": 361, "drift_in_energy_as_percent_of_the_kick": -1.5}, {"kick_eV": 29.7, "outcome": "damage with no empty site (atoms on another element's site: 1 In and 1 P)", "farthest_move_of_the_struck_atom_Å": 2.72, "most_kinetic_energy_of_another_atom_eV": 10.3, "stored_energy_eV": 4.88, "fs": 2253, "steps": 475, "drift_in_energy_as_percent_of_the_kick": -1.5}], "course_of_the_weakest_damaging_kick_in_r²SCAN": {"kick_eV": 27.1, "columns": ["fs", "the struck atom's distance from its site, Å", "its kinetic energy, eV", "the cell's potential energy, eV"], "rows": [[8.02, 0.54, 25.47, 1.56], [9.74, 0.65, 24.58, 2.35], [15.13, 0.98, 20.71, 4.85], [23.07, 1.41, 16.02, 4.9], [33.42, 1.91, 12.67, 6.71], [49.49, 2.49, 3.45, 13.63], [73.32, 2.68, 0.78, 13.05], [112.57, 2.67, 0.39, 17.09], [169.21, 2.59, 0.03, 18.31], [251.29, 2.41, 0.4, 19.19], [375.62, 2.11, 0.44, 15.5], [560.24, 0.95, 0.56, 12.5], [836.06, 1.18, 0.11, 11.75], [1252.63, 0.82, 0.14, 9.57]], "highest_potential_energy": {"eV": 19.72, "as_percent_of_the_kick": 73, "fs": 199.3, "the_struck_atom's_distance_from_its_site_Å": 2.52}, "most_kinetic_energy_of_another_atom": {"element": "In", "eV": 8.82, "fs": 64.9}, "closest_approaches_Å": {"In–In": 1.96, "In–P": 1.9, "P–P": 1.84}, "error_of_the_PAW_files_for_two_free_atoms_that_close_as_percent_of_the_kick": {"In–In": -0.2, "In–P": -0.2, "P–P": -0.2}}, "what_it_leaves_in_r²SCAN": {"kick_eV": 27.1, "the_struck_atom_ends": "on its own site, 0.4 Å from its start", "empty_sites": [{"element": "P", "from_the_struck_atom's_site_Å": 2.56}], "atoms_out_of_place": 2, "those_atoms": [{"atom": "another P (number 87)", "moved_Å": 2.3, "nearest_site": "In", "from_that_site_Å": 1.86, "from_the_nearest_empty_site_or_its_periodic_image_Å": 6.45, "shares_that_site_with_number": 52, "neighbours_Å": [["P", 2.16], ["In", 2.41], ["In", 2.91], ["In", 2.92]]}, {"atom": "another In (number 52)", "moved_Å": 0.81, "nearest_site": "In", "from_that_site_Å": 0.81, "from_the_nearest_empty_site_or_its_periodic_image_Å": 5.85, "shares_that_site_with_number": 87, "neighbours_Å": [["P", 2.41], ["P", 2.53], ["P", 2.53], ["P", 2.65]]}], "atoms_that_took_a_like_atom's_site": 1, "stored_energy_eV": 5.61, "stored_as_percent_of_the_kick": 21}, "energies_by_method": {"about": "Single points in VASP, without spin, on the r²SCAN structures from the kick of 27.1 eV, each less the perfect cell's energy in the same method. They show how far the methods agree on the energies behind the threshold, and aren't thresholds themselves.", "potential_energy_of_its_highest_frame": {"r²SCAN": {"eV": 19.72}, "PBEsol": {"eV": 16.95, "percent_over_r²SCAN": -14.0}, "RPBE": {"eV": 18.04, "percent_over_r²SCAN": -8.5}, "HSE06": {"eV": 20.13, "percent_over_r²SCAN": 2.1}, "with_other_settings": {"r²SCAN on four k-points": {"eV": 19.67, "percent_over_r²SCAN": -0.2}}, "the_methods_agree_on_its_sign": true}, "energy_stored_in_the_relaxed_damage": {"r²SCAN": {"eV": 5.61}, "PBEsol": {"eV": 4.96, "percent_over_r²SCAN": -11.7}, "RPBE": {"eV": 5.15, "percent_over_r²SCAN": -8.2}, "HSE06": {"eV": 5.67, "percent_over_r²SCAN": 1.1}, "with_other_settings": {"r²SCAN on four k-points": {"eV": 5.56, "percent_over_r²SCAN": -1.0}}, "the_methods_agree_on_its_sign": true}, "spin": "In r²SCAN, a start from parallel moments on the atoms around the damage finds no lower state with spin."}, "projectiles_from_r²SCAN's_threshold_for_any_damage": {"about": "The least energy with which each could hand a free atom of this element 26.0 eV, in one head-on collision. These aren't a real ion's thresholds: it loses energy on its way in and pushes on several atoms at once, but in a compound can hand on more by way of another element's atom.", "ions_eV": {"H": 753.0, "He": 200.0, "B": 82.7, "F": 53.4, "Ar": 33.9, "As": 27.2, "Xe": 26.1}, "electron_keV": 774.0}, "structures": {"about": "Lengths are in Å, positions are Cartesian, and atoms are counted from 0.", "primitive_cell": {"symbols": ["In", "P"], "cell": [[0.0, 2.951, 2.951], [2.951, 0.0, 2.951], [2.951, 2.951, 0.0]], "positions": [[5.9021, 2.951, 2.951], [1.4755, 1.4755, 1.4755]]}, "struck_atom_of_the_primitive_cell": 0, "supercell_in_primitive_vectors": [[-5, 2, 2], [-2, 5, -1], [2, 1, -5]], "struck_atom_of_the_supercell": {"number": 0, "starts_at": [20.657, -8.853, 0.0]}, "supercell_after_the_kick_of_27.1_eV": {"symbols": ["In", "P", "In", "P", "In", "P", "In", "P", "In", "P", "In", "P", "In", "P", "In", "P", "In", "P", "In", "P", "In", "P", "In", "P", "In", "P", "In", "P", "In", "P", "In", "P", "In", "P", "In", "P", "In", "P", "In", "P", "In", "P", "In", "P", "In", "P", "In", "P", "In", "P", "In", "P", "In", "P", "In", "P", "In", "P", "In", "P", "In", "P", "In", "P", "In", "P", "In", "P", "In", "P", "In", "P", "In", "P", "In", "P", "In", "P", "In", "P", "In", "P", "In", "P", "In", "P", "In", "P", "In", "P", "In", "P", "In", "P", "In", "P", "In", "P", "In", "P", "In", "P", "In", "P", "In", "P", "In", "P", "In", "P", "In", "P", "In", "P", "In", "P", "In", "P", "In", "P", "In", "P", "In", "P", "In", "P", "In", "P", "In", "P", "In", "P", "In", "P", "In", "P", "In", "P", "In", "P", "In", "P", "In", "P"], "cell": [[11.8041, -8.8531, -8.8531], [11.8041, -8.8531, 8.8531], [-11.8041, -8.8531, 8.8531]], "positions": [[20.92, -8.6, 0.02], [16.24, -10.33, -1.44], [20.68, -11.78, 2.9], [16.29, -13.24, 1.46], [20.66, -14.74, 5.87], [16.24, -16.27, 4.38], [23.62, -11.82, 5.92], [19.2, -13.25, 4.39], [20.62, -17.68, 8.85], [16.21, -19.16, 7.36], [14.75, -5.84, -2.86], [10.35, -7.39, -4.41], [14.75, -8.85, 0.01], [10.3, -10.32, -1.43], [17.71, -5.91, -0.01], [13.28, -7.36, -1.44], [14.76, -11.82, 2.93], [10.29, -13.28, 1.47], [17.74, -8.85, 2.89], [13.27, -10.33, 1.48], [14.69, -14.86, 5.82], [10.32, -16.23, 4.43], [17.68, -11.82, 5.85], [13.26, -13.3, 4.38], [20.66, -8.85, 5.95], [16.25, -10.32, 4.37], [14.74, -17.64, 8.81], [10.38, -19.17, 7.41], [17.68, -14.72, 8.83], [13.17, -16.26, 7.36], [20.64, -11.8, 8.86], [16.19, -13.38, 7.23], [14.79, -20.67, 11.82], [10.37, -22.15, 10.35], [11.79, -5.9, 0.02], [7.37, -7.34, -1.5], [8.8, -11.78, 2.89], [4.41, -13.29, 1.44], [11.79, -8.86, 2.94], [7.32, -10.29, 1.45], [14.74, -5.9, 2.95], [10.31, -7.37, 1.48], [8.77, -14.73, 5.83], [4.46, -16.13, 4.56], [11.69, -11.88, 5.82], [7.33, -13.25, 4.37], [14.74, -8.9, 5.85], [10.27, -10.34, 4.38], [17.67, -5.92, 5.93], [13.27, -7.38, 4.41], [11.21, -15.34, 8.87], [7.4, -16.22, 7.39], [14.26, -12.31, 8.46], [10.29, -13.39, 7.36], [17.66, -8.91, 8.85], [13.18, -10.38, 7.23], [12.09, -17.87, 12.06], [7.54, -19.03, 10.27], [14.79, -14.46, 11.56], [12.78, -13.78, 10.09], [5.87, -8.8, 2.95], [1.51, -10.33, 1.46], [8.83, -5.9, 2.95], [4.41, -7.33, 1.45], [11.78, -2.96, 2.93], [7.35, -4.41, 1.49], [5.9, -11.78, 5.9], [1.48, -13.28, 4.44], [8.86, -8.85, 5.9], [4.42, -10.3, 4.43], [11.8, -5.91, 5.89], [7.37, -7.37, 4.45], [8.92, -11.82, 8.81], [4.45, -13.23, 7.42], [11.84, -8.9, 8.83], [7.4, -10.34, 7.38], [14.74, -5.93, 8.85], [10.36, -7.39, 7.38], [8.69, -14.47, 12.07], [4.43, -16.22, 10.33], [12.09, -11.77, 11.57], [7.39, -13.26, 10.31], [14.75, -8.73, 12.01], [10.37, -10.35, 10.31], [11.8, -14.76, 14.76], [7.39, -16.24, 13.29], [6.04, -2.97, 3.16], [3.08, -2.82, 1.85], [8.85, 0.0, 2.96], [4.62, -1.3, 1.88], [2.95, -8.8, 5.91], [-1.48, -10.31, 4.43], [5.92, -5.9, 5.98], [1.58, -7.23, 4.39], [8.92, -2.96, 5.99], [4.46, -4.46, 4.51], [2.94, -11.78, 8.86], [-1.49, -13.28, 7.38], [5.94, -8.87, 8.87], [1.48, -10.3, 7.36], [8.9, -5.93, 8.88], [4.44, -7.39, 7.43], [11.82, -2.97, 8.86], [7.43, -4.44, 7.44], [5.9, -11.79, 11.82], [1.47, -13.27, 10.32], [8.9, -8.88, 11.81], [4.44, -10.34, 10.32], [11.83, -5.93, 11.82], [7.41, -7.4, 10.35], [8.89, -11.81, 14.76], [4.43, -13.29, 13.28], [11.8, -8.85, 14.82], [7.4, -10.34, 13.29], [8.81, -14.77, 17.72], [4.39, -16.28, 16.22], [5.87, 2.94, 2.94], [1.5, 1.43, 1.49], [2.97, -2.95, 5.93], [-1.33, -4.33, 4.39], [5.92, 0.0, 5.96], [1.45, -1.46, 4.51], [0.0, -8.85, 8.86], [-4.46, -10.36, 7.36], [2.97, -5.87, 8.87], [-1.48, -7.37, 7.39], [6.0, -2.88, 8.87], [1.48, -4.43, 7.39], [2.95, -8.87, 11.77], [-1.49, -10.32, 10.32], [5.91, -5.9, 11.8], [1.48, -7.37, 10.32], [2.94, -11.8, 14.75], [-1.49, -13.28, 13.28], [5.91, -8.85, 14.75], [1.48, -10.36, 13.22], [5.88, -11.79, 17.68], [1.48, -13.29, 16.22], [-0.01, -2.96, 8.86], [-4.44, -4.43, 7.37], [-0.04, -5.92, 11.78], [-4.46, -7.41, 10.33], [0.02, -8.91, 14.7], [-4.32, -10.3, 13.41]]}}, "run_times": ["r²SCAN relaxation of the crystal's own cell in VASP (2 atoms): 157 s on 16 vCPUs (AMD EPYC).", "r²SCAN relaxation in VASP (144 atoms): 1,391 s on 32 vCPUs (AMD EPYC).", "a leg of a r²SCAN trajectory in VASP, 42 runs (144 atoms): 2,189 to 8,049 s each on 32 vCPUs (AMD EPYC, Intel Xeon).", "r²SCAN relaxation after a trajectory, in VASP, 3 runs (144 atoms): 1,133 to 1,944 s each on 32 vCPUs (AMD EPYC, Intel Xeon).", "single points in VASP (r²SCAN, PBEsol, RPBE), 3 runs (144 atoms): 486 to 1,194 s each on 32 vCPUs (AMD EPYC, Intel Xeon).", "single point in VASP (r²SCAN), 4 runs (144 atoms): 1,128 to 2,447 s each on 32 vCPUs (AMD EPYC).", "single points in VASP (r²SCAN, HSE06), 3 runs (144 atoms): 11,129 to 19,707 s each on 32 vCPUs (AMD EPYC).", "r²SCAN single point in VASP, with Bader's charges by critic2 (144 atoms): 715 s on 32 vCPUs (AMD EPYC)."]}